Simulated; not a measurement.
{"property": "core-level binding energies and their shifts (XPS)", "surface": "bare Ru(0001)", "species": "Ti(NMe2)4 (tetrakis(dimethylamido)titanium), adsorbed whole. Its Ti is bonded to 1 Ru of the surface; 3 of its N are each bonded to 1 Ru of the surface.", "structure_from": "r²SCAN+rVV10 in our DFT code relaxed it, after a search with a learned potential. It's the lowest structure found in which the adsorbate stays whole, and its reactions, which may lead lower, weren't searched for. In that functional it lies at -3.74 eV from the clean slab and the free adsorbate.", "series": ["Core levels after adsorption of compounds of Ti on bare Ru(0001), changing the ligands", "Core levels after adsorption of the compounds M(NMe2)4 on bare Ru(0001), changing the central atom M", "Core levels after adsorption of Ti(NMe2)4 on the close-packed faces of bare metals, changing the metal", "Core levels after adsorption of Ti(NMe2)4 on the metals, nitrides and oxides that meet in selective deposition, changing the surface", "Core levels after adsorption of Ti(NMe2)4 on Ru(0001), changing how the surface is ended"], "slab": "The slab was cut from the bulk crystal, with 4 atomic layers. The lowest 2 are held at the bulk's places. Here its cell has 64 Ru, Ti, 8 C, 4 N and 24 H in all, on 1.01 nm², which makes 0.99 of the added species per nm².", "definition": "A binding energy is the energy that takes one electron out of that atom's core shell, with the other electrons relaxed and the nuclei held, as in the main line of an X-ray photoelectron spectrum (XPS). It counts from the Fermi level. For a shift from a gas, the clean face's work function is added. A shift is this line less the other, so that a positive one is a higher binding energy. Its initial-state part is the change in the depth of the shell's Kohn–Sham level without a hole, and its final-state part is the rest, which is negative where the hole is better screened. Satellites, multiplets and vibrations are left out.", "method": "Plane-wave PAW DFT in VASP 6.6.1, in r²SCAN, RPBE and PBEsol, all on that one structure, with a cutoff of 450 eV, real-space projectors, Gaussian smearing of 0.15 eV, a shifted 3×3 mesh, and the Coulomb kernel cut off across the vacuum. The PAW files are Ru, Ti_sv, C, N_GW and H. Each energy is the difference of two self-consistent total energies, with and without the hole (ΔSCF). The hole is spherical and has no spin, and the rest of the core is frozen. The runs have no spin. The electron goes to the Fermi level. Our own classical correction, for a charge and its mirror image with the calculated dipole, takes out the repulsion of the hole's periodic images. Charges are Bader's, from critic2, and count the hole's own. They're only a rough guide to a shift, since a hole makes its atom's basin swell, and the border between two atoms of one element moves easily. So a species' gain of Bader electrons overstates what the hole draws from the slab, most of all where its atom is bonded to the surface. A bond here is a distance within about 0.4 Å of the sum of two covalent radii.", "scale": "The calculation gives only differences, so each functional is made to match one measured line of each element, which no shift depends on: Ti 2p3/2 at 453.8 eV from the Fermi level in titanium (as given by the X-Ray Data Booklet); N 1s at 405.52 eV in NH3 gas (as given by Jana and Herbert, 2023); C 1s at 290.84 eV in CH4 gas (as given by Wang and Chong, 2025); Ru 3d5/2 at 280 eV from the Fermi level in ruthenium (as given by the X-Ray Data Booklet).", "known_errors": "Our lab check was on faces of metals, clean and with atoms or small molecules. r²SCAN missed 19 measured shifts of the substrate's own top atoms by 0.07 eV on average, or 20% of their mean size (RPBE by 0.06 eV and PBEsol by 0.06 eV), and by 0.1 at most, and had the right sign in 15 of the 15 of 0.2 eV or more. It missed 34 binding energies by 0.20 eV on average, or 0.05% (RPBE by 0.26 eV and PBEsol by 0.27 eV), and by 0.7 at most. In a change of those from one species or surface to another it missed by 0.29 eV, or 23% of the changes' mean size. That met our own marks. It had no case like this one, with such a species on this sort of substrate, so these values' errors may be larger. A transition metal's own line in a compound is less sure: r²SCAN missed 6 measured shifts of Ti, Cr, Fe and Co between gases by 0.45 eV on average, or 18% (HSE06 by 0.30 eV). The scale of Ti is set in a metallic crystal, and carries over to other materials less well. On such scales r²SCAN's binding energies of gases were off from measurements by -0.1 to +0.1 eV for Sn, -1.2 to -0.3 eV for Ti, -1.1 to -0.3 eV for Cr, +0.3 to +0.4 eV for Fe and +0.2 to +0.9 eV for Co (at most 0.3%), and no other element was tested. A distance between such a line and another element's has that error too, and shifts between like compounds should be surer. On the molecules by which we chose the PAW files, r²SCAN's shifts differed on average from those of all-electron PySCF, whose whole core relaxes, by 0.09 eV for Ti (3%; 3 molecules; 0.10 eV in the final-state part alone), 0.04 eV for N (1%; 8 molecules; 0.02 eV in the final-state part alone), 0.05 eV for C (1%; 10 molecules; 0.03 eV in the final-state part alone) and 0.34 eV for Ru (5%; 3 molecules; 0.07 eV in the final-state part alone). In tests on Al, Cu or Ru, a line moved by 0.02 eV on average and 0.07 at most with the holes twice as far apart, at the same coverage (6 holes, in PBEsol); by 0.01 eV on average and 0.02 at most with a finer k-mesh (6 holes, in PBEsol); by 0.04 eV on average and 0.14 at most with a cutoff of 600 eV and exact projectors (6 holes, in r²SCAN). At the top of a tall species the holes' distance moved one by 0.11 eV. No thicker slab of a metal was tested. No shift of a surface species from a free molecule was checked against measurements, and such a one also has the error of the face's vacuum level. The lines are for this coverage, and include the field of the species in the other cells. In three PBEsol tests outside metals, a quarter of the coverage moved a line by 0.14 to 0.37 eV, or 14 to 27% of the species' change to the vacuum level. A line also depends on its structure: bonds 0.02 Å shorter moved one molecule's Hf 4f by 0.22 eV.", "substrate": {"about": "Its own lines are of a hole in a supercell of 96 atoms of the bulk crystal, at the slab's calculated lattice. The scales' crystals have lattices of their own, so even a pure metal's line can differ a little from the one that sets its scale.", "binding_energy_eV": {"Ru 3d5/2": {"r²SCAN": 279.99, "RPBE": 280.0, "PBEsol": 279.99}}, "clean_face's_work_function_eV": {"r²SCAN": 5.05, "RPBE": 4.87, "PBEsol": 5.17}, "work_function_with_the_species_in_r²SCAN_eV": 3.19}, "lines": [{"line": "Ti 2p3/2", "atom": "Ti1", "which_is": "Ti in Ti(NMe2)4, bonded to 4 N, and to Ru of the surface", "atoms_like_it_with_itself": 1, "bond_lengths_ang": {"N": [1.98, 2.04, 2.05, 2.07], "surface Ru": [2.77]}, "height_over_the_clean_face's_outermost_heavy_atom_ang": 2.4, "doubt": "So cases with and without spin compare poorly.", "binding_energy_eV": {"RPBE": 454.93, "PBEsol": 454.87}, "shifts": [{"from": "free Ti(NMe2)4's Ti bonded to 4 N", "eV": {"RPBE": -0.6, "PBEsol": -0.26}, "initial-state_part_in_r²SCAN_eV": 2.29, "final-state_part_in_r²SCAN_eV": -2.81}], "in_r²SCAN": {"bader_charge_without_and_with_the_hole_e": [1.89, 1.53], "species'_gain_of_bader_electrons_with_the_hole": 1.08, "correction_for_the_hole's_images_already_included_eV": 0.0}}, {"line": "N 1s", "atom": "N2", "which_is": "N in Ti(NMe2)4, bonded to 2 C and Ti, and to Ru of the surface", "atoms_like_it_with_itself": 3, "bond_lengths_ang": {"C": [1.46, 1.47], "Ti": [2.04], "surface Ru": [2.17]}, "height_over_the_clean_face's_outermost_heavy_atom_ang": 2.3, "binding_energy_eV": {"r²SCAN": 398.65, "RPBE": 398.65, "PBEsol": 398.79}, "shifts": [{"from": "free Ti(NMe2)4's N bonded to 2 C and Ti", "eV": {"r²SCAN": 0.86, "RPBE": 0.75, "PBEsol": 0.97}, "initial-state_part_in_r²SCAN_eV": 3.06, "final-state_part_in_r²SCAN_eV": -2.2}], "in_r²SCAN": {"bader_charge_without_and_with_the_hole_e": [-1.18, -1.18], "species'_gain_of_bader_electrons_with_the_hole": 0.69, "range_of_the_like_atoms'_initial-state_shifts_from_this_one_eV": [0.0, 0.09], "correction_for_the_hole's_images_already_included_eV": -0.01}}, {"line": "C 1s", "atom": "C3", "which_is": "C in Ti(NMe2)4, bonded to 3 H and N", "atoms_like_it_with_itself": 8, "bond_lengths_ang": {"H": [1.09, 1.1, 1.11], "N": [1.47]}, "height_over_the_clean_face's_outermost_heavy_atom_ang": 2.8, "binding_energy_eV": {"r²SCAN": 285.44, "RPBE": 285.36, "PBEsol": 285.31}, "shifts": [{"from": "free Ti(NMe2)4's C bonded to 3 H and N (the mean of 8 such atoms, at 290.83 eV in r²SCAN, which lie from 290.77 to 290.88)", "eV": {"r²SCAN": -0.34, "PBEsol": -0.32}, "initial-state_part_in_r²SCAN_eV": 2.02, "final-state_part_in_r²SCAN_eV": -2.36}], "in_r²SCAN": {"bader_charge_without_and_with_the_hole_e": [0.29, -0.81], "species'_gain_of_bader_electrons_with_the_hole": 0.6, "range_of_the_like_atoms'_initial-state_shifts_from_this_one_eV": [-0.29, 0.23], "correction_for_the_hole's_images_already_included_eV": -0.01}}, {"line": "N 1s", "atom": "N4", "which_is": "N in Ti(NMe2)4, bonded to 2 C and Ti", "atoms_like_it_with_itself": 1, "bond_lengths_ang": {"C": [1.44, 1.45], "Ti": [1.98]}, "height_over_the_clean_face's_outermost_heavy_atom_ang": 4.4, "doubt": "With a hole in every cell the work function is under 2 eV, so the species probably draws too many electrons. In one such test, putting the holes twice as far apart cut those by 30%, and the line by 0.11 eV. The hole draws much of an electron from the slab, although it lies over 4 Å above the surface. That state may be weak in a spectrum, whose main line would then lie higher.", "binding_energy_eV": {"r²SCAN": 397.78, "RPBE": 397.75, "PBEsol": 397.91}, "shifts": [{"from": "free Ti(NMe2)4's N bonded to 2 C and Ti", "eV": {"r²SCAN": -0.01, "RPBE": -0.15, "PBEsol": 0.09}, "initial-state_part_in_r²SCAN_eV": 1.78, "final-state_part_in_r²SCAN_eV": -1.79}], "in_r²SCAN": {"bader_charge_without_and_with_the_hole_e": [-1.22, -1.18], "species'_gain_of_bader_electrons_with_the_hole": 0.78, "correction_for_the_hole's_images_already_included_eV": -0.12}}, {"line": "Ru 3d5/2", "atom": "Ru5", "which_is": "surface Ru bonded to 9 Ru, and to N and Ti of the species", "atoms_like_it_with_itself": 1, "bond_lengths_ang": {"Ru": "2.66 to 2.83", "species N": [2.17], "species Ti": [2.77]}, "height_over_the_clean_face's_outermost_heavy_atom_ang": 0.2, "binding_energy_eV": {"r²SCAN": 279.81, "RPBE": 279.81, "PBEsol": 279.83}, "shifts": [{"from": "the substrate's own line", "eV": {"r²SCAN": -0.19, "RPBE": -0.18, "PBEsol": -0.17}, "initial-state_part_in_r²SCAN_eV": -0.22, "final-state_part_in_r²SCAN_eV": 0.03}], "in_r²SCAN": {"bader_charge_without_and_with_the_hole_e": [-0.01, -0.27], "correction_for_the_hole's_images_already_included_eV": 0.0}}, {"line": "Ru 3d5/2", "atom": "Ru6", "which_is": "surface Ru bonded to 9 Ru, and to N of the species", "atoms_like_it_with_itself": 2, "bond_lengths_ang": {"Ru": "2.65 to 2.85", "species N": [2.17]}, "height_over_the_clean_face's_outermost_heavy_atom_ang": 0.1, "binding_energy_eV": {"r²SCAN": 279.82, "RPBE": 279.83, "PBEsol": 279.84}, "shifts": [{"from": "the substrate's own line", "eV": {"r²SCAN": -0.17, "RPBE": -0.17, "PBEsol": -0.15}, "initial-state_part_in_r²SCAN_eV": -0.18, "final-state_part_in_r²SCAN_eV": 0.01}], "in_r²SCAN": {"bader_charge_without_and_with_the_hole_e": [0.02, -0.25], "correction_for_the_hole's_images_already_included_eV": 0.0}}], "agreement_of_the_functionals": {"shifts_whose_sign_they_agree_on": 5, "shifts_whose_sign_they_disagree_on": 0, "other_shifts_within_0.1_eV_of_zero_in_one_or_more": 1, "their_mean_span": "0.17 eV, or 50% of the shifts' mean size"}, "clean_face's_top_atoms'_binding_energies_in_r²SCAN_eV": ["Ru bonded to 9 Ru, 0.0 Å deep: 279.65", "Ru bonded to 12 Ru, 2.0 Å deep: 280.16"], "structure": {"about": "In Å, with z along the outward normal. The atoms with lines are numbered, and the rest of the species and the slab's nearest atoms follow.", "cell_ang": [[10.788, 0.0, 0.0], [-5.394, 9.343, 0.0], [0.0, 0.0, 23.0]], "atoms": ["Ti1 0.00 0.00 0.00", "N2 -1.79 -0.98 -0.15", "C3 -1.76 -2.33 0.42", "N4 0.05 -0.03 1.98", "Ru5 1.38 -0.79 -2.26", "Ru6 -0.03 1.66 -2.29", "C -3.05 -0.39 0.28", "H -1.81 -2.28 1.51", "H -2.63 -2.91 0.06", "H -0.88 -2.88 0.12", "H -3.91 -0.90 -0.22", "H -3.12 0.67 0.03", "H -3.21 -0.53 1.36", "C 0.94 -0.57 2.97", "C -1.04 0.61 2.68", "H 0.43 -1.30 3.62", "H 1.79 -1.08 2.52", "H 1.34 0.21 3.63", "H -1.78 1.05 2.01", "H -0.68 1.42 3.34", "H -1.58 -0.10 3.34", "C 3.04 -0.41 0.27", "N 1.78 -1.03 -0.14", "C 1.88 -2.44 0.25", "H 3.07 0.65 0.04", "H 3.90 -0.89 -0.26", "H 3.24 -0.56 1.34", "H 0.98 -3.00 0.02", "H 2.74 -2.93 -0.28", "H 2.11 -2.55 1.32", "C -1.19 2.84 0.27", "N -0.04 2.04 -0.15", "C 1.13 2.70 0.41", "H -2.14 2.37 0.03", "H -1.14 3.05 1.35", "H -1.17 3.84 -0.23", "H 2.06 2.21 0.12", "H 1.20 3.74 0.05", "H 1.07 2.73 1.51", "Ru -1.45 -0.81 -2.29", "Ru 2.67 -3.11 -2.45", "Ru 4.03 -0.75 -2.45", "Ru -1.39 3.93 -2.45", "Ru -4.10 -0.76 -2.45", "Ru 1.33 3.94 -2.45", "Ru 2.65 6.22 -2.45", "Ru -1.37 2.34 -4.48", "Ru 1.31 2.34 -4.48", "Ru 1.31 -2.30 -4.48", "Ru 2.65 0.02 -4.48", "Ru -0.05 -3.13 -2.45", "Ru -2.76 1.59 -2.46", "Ru 2.69 1.61 -2.45", "Ru -0.03 0.02 -4.45", "Ru -0.03 6.25 -2.44", "Ru -4.10 3.90 -2.45", "Ru -5.43 1.60 -2.45"]}, "run_times": ["the ground state of a slab in VASP, in PBEsol and then RPBE and then r²SCAN (101 atoms): 1,754 s on 16 vCPUs (AMD EPYC).", "a core hole of a slab in VASP, in PBEsol and then RPBE and then r²SCAN, 6 runs (101 atoms): 1,365 to 2,812 s each on 16 vCPUs (AMD EPYC, Intel Xeon)."]}